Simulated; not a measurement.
{"formula": "Bi4Se3", "space_group": "R-3m", "property": "band gap", "method": {"name": "HSE06, without phonons or spin–orbit coupling, but for the values that name the coupling", "program": "dft", "known_error": "In our tests HSE06 closed several narrow gaps, of up to 0.3 eV, and an optical one of 0.75 eV. A zero can also be false where the real crystal has a lower symmetry."}, "notes": ["The calculation keeps the crystal's symmetry, so it could miss a gap that needs orbitals or charges to order, or atoms to pair."], "caution": "The crystal's structure or ground state is in some doubt; see the notes after the results.", "structure": {"cell": {"a": 4.269, "c": 40.78}, "sites": [["Bi", "6c", 0, 0, 0.1456], ["Bi", "6c", 0, 0, 0.2879], ["Se", "3a", 0, 0, 0], ["Se", "6c", 0, 0, 0.4156]], "relaxed_in": "r²SCAN+rVV10", "starting_structure": "a measured one from the Crystallography Open Database"}, "values": {"band_gap_eV": 0.0, "band_gap_with_spin_orbit_eV": 0.0}, "ground_state": {"method": "r²SCAN+rVV10", "program": "dft", "energy_above_hull_meV_per_atom": 5, "band_gap_eV": 0.0, "band_gap_with_spin_orbit_eV": 0.0, "magnetic_order": "none"}, "notes_on_the_results": {"notes": ["The bands touch, cross or nearly do, so any gap is under 0.05 eV.", "The band edges aren't followed once the gap has closed, so how far the bands overlap or have crossed is unknown.", "When HSE06 is made self-consistent with spin–orbit coupling, any gap is still under 0.05 eV.", "The remaining notes are on the crystal's structure and ground state.", "The ground state's bands, in r²SCAN+rVV10, touch or overlap only slightly, and that functional can close a real gap."]}, "run_times": {"this_property": ["HSE06 single point with band energies (7 atoms, 100 k-points, bands at 8 k-points): 2.4 min on 16 vCPUs (Intel Xeon).", "HSE06+SOC single point with band energies (7 atoms, 100 k-points, bands at 4 k-points): 8.3 min on 32 vCPUs (Intel Xeon).", "Together these used 5.1 vCPU-hours."]}}